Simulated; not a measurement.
{"formula": "ZrPdSi", "space_group": "P2_1/m", "property": "orbital make-up of the electronic states", "method": {"name": "r²SCAN, with Löwdin's projections of the states", "program": "our DFT code", "known_error": "In our tests on 61 crystals, our DFT code and VASP agreed within 0.05 eV on a centre and 1 point on a share nine times in ten, but another choice of orbitals often changes a share by 10 to 60% of itself, and typically moves a centre by 0.1 eV, or by 0.3 for an early metal's d and 0.7 for a metal's p."}, "notes": ["Our DFT code projects the states on free atoms' orbitals, made orthogonal by Löwdin's method, and our own script averages over energy, so counts and shares are approximate.", "A shell's centre is the mean energy of the middle 80% of its filled states, over all its element's atoms, and its marks are the means around their 10% and 90% points. Its count includes its share of the bonds, so a formally empty shell has one too.", "Energies are from the Fermi level, and states are counted down to −12 eV, or −17 for Zr 4d and Si 3p. A shell may have gaps between its marks, so its centre is a mean and needn't be a level. Weight in a distant band can pull a mark far out, and the centre too.", "Densities of states are of both spins, and are converged to about 5%, except beside narrow peaks and in dips. Those at the Fermi level are averaged over about 0.1 eV, so beside a steep edge they take in its tail.", "The rest of the states lies in shells that aren't named, such as most elements' outer s, or in no orbital, as between the atoms. Most metals' empty p shells aren't projected on, so their neighbours' counts and shares take in part of that weight."], "caution": "The crystal's structure or ground state is in some doubt; see the notes after the results.", "structure": {"cell": {"a": 6.625, "b": 3.93, "c": 11.355, "beta": 90.09}, "sites": [["Zr", "2e", 0.022, 0.25, 0.2078], ["Zr", "2e", 0.5269, 0.25, 0.1214], ["Zr", "2e", 0.6554, 0.25, 0.4217], ["Pd", "2e", 0.0074, 0.25, 0.5905], ["Pd", "2e", 0.1451, 0.25, 0.959], ["Pd", "2e", 0.6352, 0.25, 0.7051], ["Si", "2e", 0.2396, 0.25, 0.414], ["Si", "2e", 0.2693, 0.25, 0.7495], ["Si", "2e", 0.7598, 0.25, 0.9169]], "relaxed_in": "r²SCAN", "starting_structure": "a calculated one from the Alexandria database"}, "values": {"filled_shells": {"Zr 4d": {"electrons_per_atom": 3.1, "centre_eV": -2.59, "lower_mark_eV": -6.6, "upper_mark_eV": -0.6}, "Pd 4d": {"electrons_per_atom": 9.2, "centre_eV": -4.16, "lower_mark_eV": -5.7, "upper_mark_eV": -2.2}, "Si 3p": {"electrons_per_atom": 3.1, "centre_eV": -3.47, "lower_mark_eV": -5.9, "upper_mark_eV": -1.1}}, "states_at_the_fermi_level_per_eV_per_atom": 0.29, "mean_states_per_eV_per_atom_in_ranges_from_the_fermi_level": {"−1.5 to 0 eV": 0.5, "−0.3 to 0 eV": 0.28, "0 to 0.3 eV": 0.34, "0 to 1.5 eV": 0.54}, "shares_at_the_fermi_level_percent": {"Zr 4d": 63, "Pd 4d": 17, "Si 3p": 13, "the rest": 7}, "states_at_the_fermi_level_per_eV_per_atom_of_its_element": {"Zr 4d": 0.55, "Pd 4d": 0.15, "Si 3p": 0.12}}, "ground_state": {"method": "r²SCAN", "program": "our DFT code", "energy_above_hull_meV_per_atom": 9, "magnetic_order": "none"}, "notes_on_the_results": {"notes": ["Within 1.5 eV of the Fermi level the density of states, per eV and atom and averaged over about 0.1 eV, is highest (0.78) at −1.10 eV. Within 1.5 eV of the Fermi level it is lowest (0.21) at −0.45 eV.", "The remaining notes are on the crystal's structure and ground state.", "The crystal lies 9 meV per atom above another structure of this formula, one from the Materials Project in space group Pnma."]}, "run_times": {"this_property": ["Our DFT code, r²SCAN single point with density of states (18 atoms, 162 k-points, 1,020-point k-mesh for the density of states): 1.7 min on 16 vCPUs (Intel Xeon)."]}}